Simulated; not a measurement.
{"formula": "Zr2TaPd", "space_group": "P4/mmm", "property": "Bader charges", "method": {"name": "r²SCAN, with Bader's analysis of the density", "program": "our DFT code", "known_error": "In our tests on over 100 crystals, our DFT code's and VASP's mean charges of an element differed by 0.01 e in the median, and by about 0.3 e at most, in perchlorates, where our DFT code's match a calculation with all the electrons."}, "notes": ["A Bader charge is not an oxidation state: in a salt it's usually smaller, and in an alloy it also counts how the atoms share the space.", "Our own script averages the atoms' charges, and gives any maximum of the density on a bond between two like atoms of a non-metal or metalloid to those atoms.", "Electrons between the atoms, as in an electride, count as an atom's unless the density has a maximum there.", "The values leave out spin–orbit coupling."], "values": {"mean_charges_e": {"Zr": 1.12, "Ta": -0.85, "Pd": -1.39}, "mean_basin_volumes_Å3": {"Zr": 15.6, "Ta": 23.5, "Pd": 22.8}}, "structure": {"cell": {"a": 3.319, "c": 7.033}, "sites": [["Zr", "2g", 0, 0, 0.254], ["Ta", "1c", 0.5, 0.5, 0], ["Pd", "1d", 0.5, 0.5, 0.5]], "relaxed_in": "r²SCAN", "starting_structure": "a calculated one from the Alexandria database"}, "ground_state": {"method": "r²SCAN", "program": "our DFT code", "energy_above_hull_meV_per_atom": 63, "magnetic_order": "none"}, "run_times": {"this_property": ["Our DFT code, r²SCAN single point with Bader charges (4 atoms, 2,700 k-points): 19 s on 4 vCPUs (AMD EPYC)."]}}